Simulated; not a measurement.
{"formula": "LaAs2", "space_group": "Cc", "property": "point defect", "of": {"defect": "Si on As's site", "site": ["As", "4a", 0.3201, 0.3735, 0.9687]}, "method": {"name": "DD-RSH-CAM supercell at one k-point, with the atoms held where r²SCAN left them after a search in PBEsol, and corrected for its size", "program": "VASP 6.6.1, with our DFT code for the band gap and the permittivities, and pydefect 0.10.1 for the correction", "known_error": "Four deep acceptors' levels were 0.4 to 1.2 eV deeper than measured."}, "notes": ["Only the nearest neighbours are listed, so longer bonds may be left out."], "caution": "Some of these results are doubtful; see the notes after them.", "structure": {"cell": {"a": 12.981, "b": 14.556, "c": 9.155, "beta": 134.81}, "sites": [["La", "4a", 0, 0.0405, 0], ["La", "4a", 0.1048, 0.4584, 0.304], ["La", "4a", 0.1833, 0.2218, 0.6023], ["La", "4a", 0.3898, 0.1973, 0.2067], ["As", "4a", 0.0803, 0.1286, 0.7864], ["As", "4a", 0.2029, 0.3772, 0.0967], ["As", "4a", 0.2926, 0.1274, 0.4276], ["As", "4a", 0.3136, 0.0256, 0.6752], ["As", "4a", 0.3201, 0.3735, 0.9687], ["As", "4a", 0.3947, 0.3725, 0.6937], ["As", "4a", 0.479, 0.1188, 0.9879], ["As", "4a", 0.4858, 0.2477, 0.6289]], "relaxed_in": "r²SCAN", "starting_structure": "a measured one from the Crystallography Open Database"}, "values": {"host_band_gap_eV": 0.87}, "ground_state": {"method": "r²SCAN", "program": "our DFT code", "energy_above_hull_meV_per_atom": 0, "magnetic_order": "none"}, "notes_on_the_results": {"notes": ["Charges from +1 to −1 were calculated, in a supercell of 48 atoms whose images lie 9.8 Å apart. There, at one mean-value k-point, away from Γ, VASP relaxed eleven defect structures with PBEsol, and then, with r²SCAN, the best at each charge that the defect held. A relaxation stops, often at its first step in the second functional, once it is predicted to gain under 4 meV more in the first or 8 meV in the second, and that gain is counted. One that runs out of steps may have up to 50 meV left. The size correction (after Kumagai and Oba) uses a static permittivity of 25 to 26 by axis. Of three sites it is on the one that is lowest at a charge of −1, by 0.03 and 0.79 eV in PBEsol. Its other charges were started only there, and on another site its levels may differ. Of the eight sites that As has, only three were calculated.", "VASP then ran DD-RSH-CAM on two of the defect's structures and on the perfect cell, with the atoms held. Those are the states that were stable in r²SCAN or might become so, and the hybrid hasn't tested any other charge. The valence-band top is the perfect cell's highest level, moved by r²SCAN's step from its k-point to the true top, and the gap of 0.9 eV is DD-RSH-CAM's by our DFT code. DD-RSH-CAM's share of exact exchange falls from 100% at short range to 6% at long range, which is the inverse of the crystal's electronic permittivity, and is half way between at 0.4 Å.", "As the Fermi level rises through the gap, the defect's charge seems to go from +1 to −1. (+1/−1) isn't settled: at a charge of 0, the search for a trapped hole found only one that is spread over many atoms, whose depth this method can't give. Whatever that state's energy, the charges +1 and −1 cross 0.42 eV above the valence-band top and 0.45 eV below the conduction-band bottom, so the acceptor level is at least that deep. The charge of +1 may not be stable at all, since the state at a charge of 0 may lie lower.", "Counting from the valence-band top, the study from r²SCAN's energies, in HSE06's gap of 1.1 eV, has (+1/−1) unsettled at 0.48 eV. Not all of that study's levels are settled.", "At a charge of −1, it has 2 As at 2.41 to 2.46 Å, where As had 2 As at 2.45 to 2.49 Å. At a charge of +1, it has 2 As at 2.29 Å, where As had 2 As at 2.45 to 2.49 Å, and lies 0.7 Å off the site.", "Much of the conduction-band bottom lies on La, whose 4f levels r²SCAN misplaces, so the defect's levels are less sure than usual.", "Another form of this crystal is 1 meV per atom lower, so this one may be unstable to a distortion that this supercell can't hold.", "The remaining notes are on the crystal's structure and ground state.", "At its size, the gap in r²SCAN is typically 20 to 40% too narrow, by our tests, and can be under half the real one."]}, "run_times": {"this_property": ["Our DFT code, r²SCAN DFPT permittivity and Born charges with their ground state (24 atoms, 48 k-points, further k-points of its own for the field's response): 5.9 min on 16 vCPUs (Intel Xeon).", "Our DFT code, RPA@r²SCAN dielectric matrix at one q-point with its ground state (24 atoms, 1 k-point, 2,560 empty bands, 100 eV screening cutoff): 1.7 min on 16 vCPUs (Intel Xeon).", "Our DFT code, DD-RSH-CAM single point (24 atoms, 3×3×3 k-mesh): 7.4 min on 32 vCPUs (Intel Xeon).", "Our DFT code, DD-RSH-CAM's screened stand-in single point with band energies (24 atoms, 3×3×3 k-mesh, bands at 3 k-points): 7.3 min on 32 vCPUs (Intel Xeon).", "Our DFT code, r²SCAN single point (24 atoms, 16 k-points): 32 s on 4 vCPUs (Intel Xeon).", "Our DFT code, HSE06 single point with band energies (24 atoms, 3×3×3 k-mesh, bands at 3 k-points): 11 min on 32 vCPUs (Intel Xeon).", "Our DFT code, r²SCAN single point with band energies (24 atoms, 36 k-points, bands at 4 k-points): 29 s on 16 vCPUs (Intel Xeon).", "Our DFT code, r²SCAN DFPT Γ-point phonons, permittivity and Born charges with their ground state (24 atoms, 48 k-points, further k-points of its own for the field's response): 14 min on 16 vCPUs (Intel Xeon).", "pydefect, finite-size charge corrections, 12 runs: 2 to 3 s each on 4 vCPUs, summing to 26 s.", "Its runs, timed or not, include those on the perfect crystal, and the semilocal search for the defect's structures."]}}